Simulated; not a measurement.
{"formula": "Ca4In2O", "space_group": "I4_1/amd", "property": "optical response and colour of a metal", "method": {"name": "r²SCAN", "program": "dft", "known_error": "In our tests on 21 metals, its reflectance near 633 nm missed the measured one by 4 percentage points in the median, but by 19 to 28 in copper, TiN and AuAl₂, and in an earlier test by 38 in VN."}, "notes": ["The spectrum is that of independent particles, without local fields or spin–orbit coupling. The free electrons' damping isn't calculated, but taken as 0.1 eV. The transitions between bands are smeared by 0.1 eV, and their lifetimes, which would smooth peaks and dips, are left out.", "A reflectance is a flat surface's at normal incidence, and the colour is that of its mirror reflection in daylight. They and ε are means over polarisations. The film is free-standing and has that mean ε, and the sunlight is AM1.5G. The sphere is far smaller than the wavelength, and a value for a range is a mean over photon energy. The dip is the lowest clear local minimum from 390 to 750 nm, and its place is only rough."], "caution": "Some of these results are doubtful; see the notes after them.", "structure": {"origin_choice": 2, "cell": {"a": 4.921, "c": 27.595}, "sites": [["Ca", "8e", 0, 0.25, 0.1254], ["Ca", "8e", 0, 0.25, 0.7902], ["In", "8e", 0, 0.25, 0.2881], ["O", "4a", 0, 0.75, 0.125]], "relaxed_in": "r²SCAN", "starting_structure": "a calculated one, made by putting other elements into a structure from the Materials Project or the Crystallography Open Database and relaxing it with the learned potential PET-OMat"}, "values": {"unscreened_plasma_energy_of_free_electrons_eV": null, "polarisation_of_plasmon_and_onset": "none, as they are those of the mean ε", "lowest_plasmon_eV": null, "interband_onset_eV": null, "reflectance_percent": {"450 nm": 49, "550 nm": 51, "633 nm": 52, "650 nm": 52}, "permittivity_at_633_nm": {"ε1": -0.11, "ε2": 20}, "dip_in_reflectance": {"wavelength_nm": 480, "reflectance_percent": 45}, "interband_ε2": {"0.5 eV": 8.3, "0.75 eV": 12, "1 eV": 14, "1.25 eV": 20, "1.5 eV": 27, "2 eV": 19, "3 eV": 12, "5 eV": 3.8}, "plasmonic_quality_−ε1/ε2_at_633_nm": 0.01, "colour_CIELAB": {"L*": 76, "a*": 2, "b*": 2, "C*": 3}, "sunlight_absorbed_by_an_opaque_piece_percent": 50, "daylight_through_a_10_nm_film_percent": 30, "width_of_hyperbolic_range_eV": 0.0, "absorption_of_a_small_sphere_in_water_um2_per_um3": {"400 to 700 nm": 17, "700 to 1350 nm": 3.7}, "mean_interband_ε2_from_800_to_2500_nm": 17}, "ground_state": {"method": "r²SCAN", "program": "dft", "energy_above_hull_meV_per_atom": 24, "magnetic_order": "none"}, "notes_on_the_results": {"notes": ["In this method it is a semimetal, whose few free carriers depend on how the Fermi level is smeared. Their plasma energy comes out about 0.7 eV, which is too rough to count as a value, and the plasmon gets none either.", "Up to 8 eV, the mean ε₂ of the transitions between bands has a local peak of 28 at 1.6 eV. It is already over 1 at 0.3 eV, the lowest energy that is looked at, so no onset is given.", "At 633 nm, by axis, ε is 3.1 + 15i across c and −6.5 + 29i along c. Depending on the polarisation, it reflects 46% across c and 64% along c, a contrast of 17 points by the unrounded values.", "The absorption of a small sphere of it in water has no strong, clear peak between 0.5 and 5 eV, but rises to 96 μm² per μm³ by 5 eV. The sphere's plasmon needs ε₁ near −3.5 and a small ε₂.", "From 1.79 eV to 2.69 eV, ε₁ is negative for one polarisation and positive for another, and that is the widest of several such stretches. But to count as hyperbolic it has to be larger in size than ε₂ in both, and no such range is 0.05 eV wide. Within that stretch it comes nearest at 2.48 eV, where ε is 3.9 + 13i across c and −4.1 + 9.0i along c.", "The remaining notes are on the crystal's structure and ground state.", "The ground state's bands, in r²SCAN, touch or overlap only slightly, and that functional can close a real gap."]}, "run_times": {"this_property": ["r²SCAN single point with independent-particle optics (14 atoms, 243 k-points, 133 empty bands): 18 min on 4 vCPUs (AMD EPYC)."]}}